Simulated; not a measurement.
{"formula": "C6H4O2NI", "space_group": "P2_1", "property": "orbital make-up of the electronic states", "method": {"name": "r²SCAN+rVV10, with Löwdin's projections of the states", "program": "our DFT code", "known_error": "In our tests on 61 crystals, our DFT code and VASP agreed within 0.05 eV on a centre and 1 point on a share nine times in ten, but another choice of orbitals often changes a share by 10 to 60% of itself, and typically moves a centre by 0.1 eV, or by 0.3 for an early metal's d and 0.7 for a metal's p."}, "notes": ["Our DFT code projects the states on free atoms' orbitals, made orthogonal by Löwdin's method, and our own script averages over energy, so counts and shares are approximate.", "A shell's centre is the mean energy of the middle 80% of its filled states, over all its element's atoms, and its marks are the means around their 10% and 90% points. Its count includes its share of the bonds, so a formally empty shell has one too.", "What a shell has below the lowest energy that is counted, as in the 2s bands of N, O and F, is left out, so its count can be short.", "Energies are from the valence-band top, and states are counted down to −12 eV. A shell may have gaps between its marks, so its centre is a mean and needn't be a level. Weight in a distant band can pull a mark far out, and the centre too.", "The shares of the highest filled and the lowest empty state are means over any states that are degenerate with them. Those within 0.3 eV can differ, since a flatter band nearby can outweigh that state.", "The rest of the states lies in shells that aren't named, such as most elements' outer s, or in no orbital, as between the atoms.", "These states are calculated without spin–orbit coupling, which would split I 5p.", "The remaining notes are on the crystal's structure and ground state.", "In a crystal of molecules, the gap in r²SCAN+rVV10 was typically 35 to 45% narrower than by G₀W₀ in our tests.", "With spin–orbit coupling a gap in r²SCAN+rVV10 is usually too narrow, so it needn't be nearer the real one than the gap without."], "values": {"filled_shells": {"C 2p": {"electrons_per_atom": 2.7, "centre_eV": -4.5, "lower_mark_eV": -8.9, "upper_mark_eV": -1.0}, "H 1s": {"electrons_per_atom": 0.7, "centre_eV": -5.58, "lower_mark_eV": -9.2, "upper_mark_eV": -3.2}, "O 2p": {"electrons_per_atom": 4.3, "centre_eV": -3.4, "lower_mark_eV": -8.2, "upper_mark_eV": -1.2}, "N 2p": {"electrons_per_atom": 1.8, "centre_eV": -7.74, "lower_mark_eV": -8.3, "upper_mark_eV": -6.4}, "I 5p": {"electrons_per_atom": 4.9, "centre_eV": -1.38, "lower_mark_eV": -4.1, "upper_mark_eV": -0.1}}, "shares_within_0.3_eV_of_the_valence_band_top_percent": {"I 5p": 65, "C 2p": 32, "O 2p": 2, "the rest": 1}, "shares_within_0.3_eV_of_the_conduction_band_bottom_percent": {"O 2p": 40, "C 2p": 32, "N 2p": 24, "I 5p": 1, "the rest": 3}, "shares_of_the_highest_filled_state_percent": {"I 5p": 71, "C 2p": 27, "O 2p": 1, "the rest": 1}, "shares_of_the_lowest_empty_state_percent": {"O 2p": 38, "C 2p": 35, "N 2p": 22, "I 5p": 1, "the rest": 3}}, "structure": {"cell": {"a": 5.912, "b": 5.145, "c": 11.749, "beta": 105.06}, "sites": [["C", "2a", 0.0003, 0, 0.3106], ["C", "2a", 0.0768, 0.7926, 0.2553], ["C", "2a", 0.0859, 0.1694, 0.8352], ["C", "2a", 0.232, 0.5823, 0.7231], ["C", "2a", 0.319, 0.2451, 0.8715], ["C", "2a", 0.3903, 0.4537, 0.8144], ["H", "2a", 0.2563, 0.7263, 0.2796], ["H", "2a", 0.2897, 0.7454, 0.6795], ["H", "2a", 0.4404, 0.1448, 0.9426], ["H", "2a", 0.4303, 0.0207, 0.1574], ["O", "2a", 0.1481, 0.84, 0.9729], ["O", "2a", 0.2033, 0.3932, 0.1379], ["N", "2a", 0.0045, 0.9525, 0.8943], ["I", "2a", 0.2451, 0.1964, 0.4443]], "relaxed_in": "r²SCAN+rVV10", "starting_structure": "a measured one from the Crystallography Open Database"}, "ground_state": {"method": "r²SCAN+rVV10", "program": "our DFT code", "energy_above_hull_meV_per_atom": 500, "magnetic_order": "none"}, "notes_on_the_results": {"notes": ["The remaining notes are on the crystal's structure and ground state.", "Another structure of this formula, a measured one (COD 4317752) in space group P2_1/c, made of separate C₆H₄O₂NI molecules whose atoms are bonded differently, lies 231 meV per atom below the crystal."]}, "run_times": {"this_property": ["Our DFT code, r²SCAN+rVV10 single point with density of states (28 atoms, 75 k-points, 550-point k-mesh for the density of states): 75 s on 16 vCPUs (AMD EPYC)."]}}